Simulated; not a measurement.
{"formula": "KAgMoCl6", "space_group": "P-31c", "property": "orbital make-up of the electronic states", "method": {"name": "r²SCAN+U+rVV10 (U = 2.7 eV on Mo), with Löwdin's projections of the states", "program": "our DFT code", "known_error": "In our tests on eleven compounds of Cr to Ni, VASP's U, which acts on other orbitals than our DFT code's, gave the d states 1 to 9 points more of the valence edge, in one made the lowest empty state another band's, and moved the d states' centre up by up to 0.4 eV and the anion's p down by up to 0.6 in the five where those were compared, while another choice of orbitals often changes a share by 10 to 60% of itself."}, "notes": ["Our DFT code projects the states on free atoms' orbitals, made orthogonal by Löwdin's method, and our own script averages over energy, so counts and shares are approximate.", "A shell's centre is the mean energy of the middle 80% of its filled states, over all its element's atoms, and its marks are the means around their 10% and 90% points. Its count includes its share of the bonds, so a formally empty shell has one too.", "Energies are from the valence-band top, and states are counted down to −12 eV, or −17 for K 3p, Mo 4d and Cl 3p. A shell may have gaps between its marks, so its centre is a mean and needn't be a level. Weight in a distant band can pull a mark far out, and the centre too.", "The U lowers the filled states of the shell that it acts on and raises the empty ones, so these figures depend on its size.", "The shares of the highest filled and the lowest empty state are means over any states that are degenerate with them. Those within 0.3 eV can differ, since a flatter band nearby can outweigh that state.", "The rest of the states lies in shells that aren't named, such as most elements' outer s, or in no orbital, as between the atoms. Most metals' empty p shells aren't projected on, so their neighbours' counts and shares take in part of that weight.", "The remaining notes are on the crystal's structure and ground state.", "r²SCAN+U+rVV10 can choose the wrong magnetic order, or give one to a crystal that really has none."], "caution": "The crystal's structure or ground state is in some doubt; see the notes after the results.", "values": {"filled_shells": {"K 3p": {"electrons_per_atom": 6.0, "centre_eV": -12.24, "lower_mark_eV": -12.3, "upper_mark_eV": -12.2}, "Ag 4d": {"electrons_per_atom": 9.9, "centre_eV": -1.66, "lower_mark_eV": -3.4, "upper_mark_eV": -0.2}, "Mo 4d": {"electrons_per_atom": 4.4, "centre_eV": null, "lower_mark_eV": null, "upper_mark_eV": -0.8}, "Cl 3p": {"electrons_per_atom": 5.5, "centre_eV": -2.71, "lower_mark_eV": -4.3, "upper_mark_eV": -1.0}}, "shares_within_0.3_eV_of_the_valence_band_top_percent": {"Cl 3p": 47, "Ag 4d": 47, "Mo 4d": 4, "the rest": 2}, "shares_within_0.3_eV_of_the_conduction_band_bottom_percent": {"Mo 4d": 61, "Cl 3p": 30, "Ag 4d": 4, "the rest": 5}, "shares_of_the_highest_filled_state_percent": {"Cl 3p": 52, "Ag 4d": 40, "Mo 4d": 7, "the rest": 1}, "shares_of_the_lowest_empty_state_percent": {"Mo 4d": 70, "Cl 3p": 23, "Ag 4d": 1, "the rest": 7}, "other_spins_edge_below_the_valence_band_top_eV": 0.2, "other_spins_edge_above_the_conduction_band_bottom_eV": 1.71, "top_and_bottom_have_opposite_spins": false}, "structure": {"cell": {"a": 6.755, "c": 12.672}, "sites": [["K", "2b", 0, 0, 0], ["Ag", "2c", "1/3", "2/3", 0.25], ["Mo", "2d", "2/3", "1/3", 0.25], ["Cl", "12i", 0.0357, 0.3844, 0.64]], "relaxed_in": "r²SCAN+U+rVV10 (U = 2.7 eV on Mo)", "starting_structure": "a calculated one from the Alexandria database"}, "ground_state": {"method": "r²SCAN+U+rVV10", "program": "our DFT code", "energy_above_hull_meV_per_atom": 62, "magnetic_order": "ferromagnetic", "kind_of_order_is_decided_in_this_method": false}, "notes_on_the_results": {"notes": ["Part of Mo 4d lies far down, among the s bands, which pull its lower mark down to −8.1 eV, and can pull its centre too, which comes out at −3.71 eV, so neither is given as a value.", "The highest energy at which K 3p holds most of the states is −12.21 eV, and the next band begins 7.20 eV above that.", "The remaining notes are on the crystal's structure and ground state.", "The magnetic order is undecided, since the lowest states are too close to rank with confidence.", "The gap depends on the order: in r²SCAN+U+rVV10 and on the same k-points, another state, with opposed spins and no net moment, has a gap that is 0.06 eV wider.", "The electrons with a U may settle in several states, and this is the lowest that a search found in this cell.", "The gap in r²SCAN+U+rVV10 may be too narrow, but a U on Mo or W can also open a gap in a crystal that is really a metal."]}, "run_times": {"this_property": ["Our DFT code, r²SCAN+U+rVV10 single point with density of states (18 atoms, 75 k-points, 500-point k-mesh for the density of states, spin-polarised): 93 s on 16 vCPUs (Intel Xeon)."]}}